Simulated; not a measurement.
{"material": "amorphous Mg₀.₇Be₀.₃O₁ on 4H-SiC", "family": "amorphous insulators on GaN and silicon carbide", "design": {"channel": "4H-SiC", "host": "Mg", "guest": "Be", "share": 0.3, "nitrogen": 0}, "what": "one cell of amorphous Mg₀.₇Be₀.₃O₁", "formula": "Be21Mg49O70", "method": "Quenched from the melt with the learned potential PET-MAD, which also gave the vibrations, and relaxed with its cell in r²SCAN (our DFT code). The gap with vibrations is from one snapshot, so its difference from the gap at rest is noisy. A gap is at Γ. It passes over one filled level for every 20 anions, and up to as many empty ones that are spread over fewer than ten atoms. The optical permittivity is from r²SCAN in VASP.", "check_against_measurements": {"summary": "Barriers for holes were compared with 18 photoemission values from three groups, mostly of simple oxides on GaN. A change of insulator within one group's values was 0.63 eV off, against 1.03 eV for predicting no change, but among the metal oxides alone it was hardly better than predicting no change. Barriers for electrons failed the same check (1.6 eV off, no better than no change), and oxynitrides, the interface's own dipole and the other properties are unchecked.", "properties": {"barrier for holes": {"bar": "missed, with an error in a change of 0.63 eV, where 0.5 was allowed and predicting no change gives 1.03", "least_change_taken_as_resolved": "0.65 eV"}}, "failed": {"barrier for electrons": "an error in a change of 1.63 eV, against a bar of 0.50 and 1.60 for predicting no change"}}, "known_limit": "Against 12 measured cases on GaN and SiC, ten of this method's conduction edges were within about 0.8 eV, as often high as low. MgO's was about 3 eV too low, and that of an oxide of Al and Ti 1.5 eV too high. So a change in the barrier for electrons between insulators was no better than predicting none.", "caveats": ["By our own rule, a cell is partly crystallised if its cations' strongest Bragg peak is over half a perfect crystal's. Glassy ones have 0.15 to 0.4 of it, and some lie between.", "The hybrid's gaps of these glasses can miss those of real films by about 2 eV either way. Silica's is 9.9 eV against a measured 8.9 (Afanas'ev and Stesmans, 2000), and MgO's barriers on GaN are 2.3 eV for holes and 0.1 for electrons, against a measured 1.2 and 2.8 (Supardan and colleagues, 2019)."], "quench_ps": 14.7, "partly_crystallised": false, "density_g_cm3": 2.79, "optical_permittivity_zz": 2.81, "gap_ev": {"r2scan": 3.816, "hse06": 4.819, "dielectric_dependent_pbe0": 6.57, "dielectric_dependent_pbe0_with_vibrations": 6.292}, "cations": {"Be": {"anions_around": 3.524, "median_bond_angstrom": 1.599}, "Mg": {"anions_around": 4.551, "median_bond_angstrom": 2.015}}, "largest_force_left_ev_angstrom": 0.027, "structure_from_learned_potential": {"lattice_angstrom": [[11.426, 0.0, 0.0], [0.0, 11.426, 0.0], [0.0, 0.0, 11.426]], "sites_fractional": [["O", 0.5321, 0.7026, 0.8404], ["O", 0.2394, 0.5974, 0.8858], ["O", 0.3595, 0.4246, 0.573], ["Mg", 0.6969, 0.6044, 0.1907], ["O", 0.6019, 0.0905, 0.5919], ["Mg", 0.007, 0.1835, 0.5744], ["O", 0.9062, 0.113, 0.1641], ["O", 0.8178, 0.6192, 0.3589], ["O", 0.9141, 0.5977, 0.577], ["O", 0.7275, 0.9856, 0.7789], ["Mg", 0.167, 0.1819, 0.3464], ["O", 0.4693, 0.1703, 0.006], ["Mg", 0.8777, 0.7422, 0.2588], ["Be", 0.121, 0.5237, 0.8886], ["Be", 0.8099, 0.0307, 0.6738], ["Mg", 0.2654, 0.9683, 0.8753], ["Mg", 0.0474, 0.5141, 0.1773], ["Be", 0.61, 0.2053, 0.9839], ["Mg", 0.8497, 0.774, 0.5961], ["Mg", 0.772, 0.3996, 0.0659], ["Mg", 0.6083, 0.941, 0.5127], ["Mg", 0.5239, 0.7016, 0.0149], ["Mg", 0.5249, 0.13, 0.7455], ["O", 0.6694, 0.4598, 0.7907], ["Mg", 0.992, 0.5984, 0.4166], ["Mg", 0.1323, 0.7285, 0.819], ["Mg", 0.0703, 0.2569, 0.0326], ["O", 0.6478, 0.2102, 0.8448], ["Mg", 0.8981, 0.2899, 0.2385], ["O", 0.9517, 0.3708, 0.0987], ["Mg", 0.3671, 0.894, 0.6655], ["Be", 0.4635, 0.2029, 0.1395], ["O", 0.212, 0.1512, 0.9428], ["O", 0.4512, 0.3263, 0.1922], ["O", 0.1573, 0.5915, 0.4619], ["O", 0.264, 0.88, 0.5235], ["Mg", 0.0415, 0.3795, 0.7363], ["O", 0.8672, 0.4036, 0.7149], ["O", 0.0236, 0.3805, 0.5495], ["Mg", 0.6383, 0.091, 0.2996], ["O", 0.5775, 0.8594, 0.0619], ["O", 0.7745, 0.0527, 0.4148], ["Mg", 0.6258, 0.8458, 0.7758], ["O", 0.3731, 0.7021, 0.0977], ["O", 0.741, 0.833, 0.4699], ["O", 0.9878, 0.218, 0.3845], ["O", 0.7313, 0.2239, 0.2311], ["O", 0.2445, 0.3275, 0.3798], ["O", 0.373, 0.0402, 0.7549], ["O", 0.4128, 0.2832, 0.7716], ["Mg", 0.7311, 0.1879, 0.502], ["Mg", 0.6495, 0.6173, 0.7458], ["Be", 0.3101, 0.8198, 0.1183], ["Mg", 0.924, 0.0642, 0.3294], ["O", 0.0823, 0.3813, 0.9059], ["O", 0.717, 0.9351, 0.2447], ["Mg", 0.2118, 0.6471, 0.2954], ["Be", 0.9786, 0.4456, 0.9812], ["Mg", 0.6275, 0.4479, 0.5215], ["O", 0.5532, 0.5473, 0.1079], ["Be", 0.5014, 0.7176, 0.6113], ["Be", 0.0162, 0.6268, 0.6616], ["Mg", 0.6123, 0.3465, 0.2792], ["O", 0.6896, 0.1015, 0.0426], ["Mg", 0.4853, 0.0032, 0.0523], ["Mg", 0.0726, 0.8528, 0.2148], ["O", 0.1746, 0.2126, 0.1725], ["O", 0.0646, 0.5535, 0.7596], ["O", 0.9922, 0.7795, 0.9027], ["Be", 0.7745, 0.1381, 0.1397], ["Be", 0.8859, 0.4553, 0.583], ["O", 0.7645, 0.7418, 0.7489], ["O", 0.5952, 0.6986, 0.2877], ["O", 0.5909, 0.6179, 0.572], ["Be", 0.9898, 0.35, 0.4238], ["Be", 0.0233, 0.907, 0.9453], ["O", 0.8477, 0.4925, 0.9385], ["Be", 0.8217, 0.48, 0.3485], ["Mg", 0.196, 0.4307, 0.5084], ["O", 0.9324, 0.894, 0.3177], ["O", 0.403, 0.4187, 0.9813], ["O", 0.2809, 0.0478, 0.3601], ["O", 0.3968, 0.2061, 0.5571], ["O", 0.5822, 0.3141, 0.6141], ["O", 0.5306, 0.8456, 0.632], ["Mg", 0.7485, 0.8894, 0.0801], ["Mg", 0.8653, 0.8671, 0.8158], ["O", 0.2385, 0.8251, 0.2364], ["Mg", 0.0769, 0.1337, 0.8385], ["O", 0.3645, 0.6701, 0.3736], ["O", 0.901, 0.9319, 0.653], ["Mg", 0.3398, 0.264, 0.9271], ["Be", 0.8021, 0.4626, 0.8176], ["O", 0.0381, 0.6773, 0.2562], ["O", 0.0699, 0.7521, 0.6485], ["Mg", 0.7859, 0.0953, 0.9], ["Mg", 0.9083, 0.6577, 0.983], ["Mg", 0.7292, 0.2922, 0.7161], ["Mg", 0.2174, 0.7156, 0.5626], ["Be", 0.5309, 0.1915, 0.5353], ["O", 0.8712, 0.9518, 0.9737], ["O", 0.0472, 0.5635, 0.0111], ["Be", 0.5073, 0.4169, 0.075], ["Be", 0.4106, 0.0399, 0.322], ["O", 0.1098, 0.0519, 0.5228], ["Mg", 0.3, 0.5547, 0.0367], ["Be", 0.9503, 0.0499, 0.0473], ["Mg", 0.3649, 0.6736, 0.8002], ["Be", 0.7881, 0.9206, 0.3677], ["Mg", 0.2102, 0.0612, 0.0931], ["O", 0.0668, 0.9614, 0.0723], ["O", 0.4896, 0.9372, 0.3718], ["O", 0.3235, 0.9373, 0.0437], ["Mg", 0.071, 0.9265, 0.6506], ["O", 0.4747, 0.0886, 0.2125], ["Mg", 0.5725, 0.8529, 0.2395], ["O", 0.7912, 0.41, 0.4794], ["Mg", 0.4166, 0.564, 0.4963], ["O", 0.9507, 0.1563, 0.9478], ["Mg", 0.6766, 0.6832, 0.4311], ["O", 0.3753, 0.6764, 0.6247], ["O", 0.1196, 0.2229, 0.7015], ["O", 0.089, 0.9655, 0.8269], ["O", 0.9649, 0.442, 0.3291], ["O", 0.8024, 0.717, 0.1066], ["Mg", 0.2866, 0.1754, 0.6847], ["O", 0.5735, 0.2207, 0.4047], ["Mg", 0.5421, 0.3727, 0.8646], ["O", 0.8369, 0.1639, 0.6407], ["Be", 0.2184, 0.9967, 0.4715], ["O", 0.2244, 0.5091, 0.1859], ["Be", 0.433, 0.3264, 0.64], ["Mg", 0.3449, 0.8383, 0.375], ["O", 0.5191, 0.4644, 0.3848], ["O", 0.2779, 0.8188, 0.7905], ["Mg", 0.4103, 0.3223, 0.4238], ["Mg", 0.2745, 0.3516, 0.2133], ["O", 0.7512, 0.4468, 0.2323], ["O", 0.6185, 0.3406, 0.0253], ["Mg", 0.4627, 0.5992, 0.2516]]}, "structure_after_r2scan": {"lattice_angstrom": [[11.087, 0.087, 0.055], [0.087, 11.568, 0.143], [0.055, 0.143, 11.603]], "sites_fractional": [["O", 0.5328, 0.7029, 0.844], ["O", 0.2415, 0.6005, 0.8843], ["O", 0.3601, 0.4223, 0.5715], ["Mg", 0.7036, 0.6008, 0.1977], ["O", 0.6006, 0.0801, 0.5918], ["Mg", 0.0079, 0.1877, 0.5801], ["O", 0.9082, 0.1125, 0.1622], ["O", 0.819, 0.6144, 0.3505], ["O", 0.9124, 0.5919, 0.5743], ["O", 0.7082, 0.9907, 0.786], ["Mg", 0.1676, 0.1872, 0.3372], ["O", 0.4656, 0.1771, 0.0073], ["Mg", 0.8762, 0.7476, 0.2596], ["Be", 0.1258, 0.5242, 0.8861], ["Be", 0.7964, 0.0343, 0.6774], ["Mg", 0.2671, 0.9622, 0.875], ["Mg", 0.0503, 0.5192, 0.1777], ["Be", 0.6088, 0.2101, 0.9839], ["Mg", 0.8564, 0.778, 0.6005], ["Mg", 0.7697, 0.4094, 0.0623], ["Mg", 0.6141, 0.9368, 0.5086], ["Mg", 0.5293, 0.7023, 0.0169], ["Mg", 0.5434, 0.1126, 0.7521], ["O", 0.6674, 0.4604, 0.7856], ["Mg", 0.9916, 0.5973, 0.414], ["Mg", 0.1274, 0.7264, 0.8161], ["Mg", 0.0696, 0.2567, 0.0304], ["O", 0.6497, 0.2126, 0.8465], ["Mg", 0.8917, 0.2955, 0.237], ["O", 0.952, 0.3725, 0.097], ["Mg", 0.3656, 0.8988, 0.6612], ["Be", 0.4613, 0.205, 0.1385], ["O", 0.2106, 0.1513, 0.9388], ["O", 0.457, 0.3271, 0.1889], ["O", 0.1593, 0.5925, 0.4639], ["O", 0.2618, 0.8797, 0.5222], ["Mg", 0.0477, 0.3799, 0.7409], ["O", 0.8709, 0.4005, 0.7141], ["O", 0.0245, 0.375, 0.5454], ["Mg", 0.6323, 0.0856, 0.3024], ["O", 0.5792, 0.8596, 0.0642], ["O", 0.769, 0.0458, 0.4162], ["Mg", 0.6172, 0.8442, 0.7746], ["O", 0.3727, 0.7033, 0.0956], ["O", 0.7496, 0.8257, 0.4674], ["O", 0.9858, 0.2185, 0.3802], ["O", 0.7273, 0.2168, 0.2352], ["O", 0.2441, 0.3286, 0.3763], ["O", 0.3826, 0.034, 0.76], ["O", 0.4079, 0.2881, 0.7746], ["Mg", 0.7267, 0.1817, 0.5031], ["Mg", 0.6511, 0.6191, 0.7439], ["Be", 0.3162, 0.8236, 0.1155], ["Mg", 0.9208, 0.0672, 0.3273], ["O", 0.0908, 0.3851, 0.9077], ["O", 0.723, 0.9283, 0.2451], ["Mg", 0.215, 0.651, 0.295], ["Be", 0.9825, 0.4479, 0.9823], ["Mg", 0.6266, 0.4456, 0.5231], ["O", 0.5607, 0.5449, 0.1097], ["Be", 0.4989, 0.7143, 0.6043], ["Be", 0.0119, 0.6235, 0.6596], ["Mg", 0.6103, 0.342, 0.2834], ["O", 0.6849, 0.1027, 0.0461], ["Mg", 0.4946, 0.0095, 0.051], ["Mg", 0.0765, 0.8574, 0.2129], ["O", 0.1839, 0.216, 0.166], ["O", 0.0661, 0.5541, 0.7583], ["O", 0.9905, 0.7818, 0.9048], ["Be", 0.7721, 0.1387, 0.1407], ["Be", 0.8901, 0.4503, 0.5806], ["O", 0.7646, 0.7446, 0.7502], ["O", 0.5975, 0.6966, 0.2883], ["O", 0.5923, 0.6154, 0.5701], ["Be", 0.9894, 0.3476, 0.4208], ["Be", 0.0195, 0.9084, 0.9456], ["O", 0.8495, 0.4951, 0.9324], ["Be", 0.8252, 0.4768, 0.348], ["Mg", 0.1948, 0.4291, 0.5046], ["O", 0.9396, 0.8968, 0.3197], ["O", 0.4008, 0.4228, 0.984], ["O", 0.2741, 0.0496, 0.3632], ["O", 0.3898, 0.2049, 0.566], ["O", 0.5851, 0.3067, 0.6111], ["O", 0.5303, 0.8394, 0.6261], ["Mg", 0.7522, 0.8869, 0.0816], ["Mg", 0.8598, 0.8691, 0.8182], ["O", 0.2465, 0.833, 0.2343], ["Mg", 0.0725, 0.1322, 0.8399], ["O", 0.3675, 0.6742, 0.3741], ["O", 0.8894, 0.9361, 0.6594], ["Mg", 0.3319, 0.2727, 0.9293], ["Be", 0.8036, 0.461, 0.8144], ["O", 0.0413, 0.6811, 0.2552], ["O", 0.0554, 0.7531, 0.6461], ["Mg", 0.7823, 0.0968, 0.9029], ["Mg", 0.9077, 0.6574, 0.9811], ["Mg", 0.7298, 0.2938, 0.715], ["Mg", 0.2123, 0.7174, 0.5621], ["Be", 0.5235, 0.1805, 0.538], ["O", 0.8703, 0.9546, 0.9719], ["O", 0.0506, 0.563, 0.0116], ["Be", 0.5095, 0.4172, 0.0745], ["Be", 0.406, 0.0407, 0.3205], ["O", 0.1057, 0.0519, 0.5363], ["Mg", 0.298, 0.5609, 0.0368], ["Be", 0.9509, 0.0518, 0.0467], ["Mg", 0.366, 0.6757, 0.7971], ["Be", 0.7946, 0.9172, 0.3682], ["Mg", 0.217, 0.0637, 0.0872], ["O", 0.0693, 0.9625, 0.0686], ["O", 0.4922, 0.9397, 0.3691], ["O", 0.3302, 0.9382, 0.0384], ["Mg", 0.0653, 0.9295, 0.6564], ["O", 0.4684, 0.0901, 0.2105], ["Mg", 0.5736, 0.8497, 0.2389], ["O", 0.7946, 0.4097, 0.4768], ["Mg", 0.4117, 0.5632, 0.4955], ["O", 0.9463, 0.1594, 0.9492], ["Mg", 0.6807, 0.68, 0.4316], ["O", 0.3719, 0.671, 0.6246], ["O", 0.1178, 0.2244, 0.7074], ["O", 0.0847, 0.9674, 0.8272], ["O", 0.9722, 0.4425, 0.3271], ["O", 0.8058, 0.7153, 0.1076], ["Mg", 0.2898, 0.1743, 0.701], ["O", 0.5646, 0.2134, 0.4076], ["Mg", 0.5381, 0.374, 0.8636], ["O", 0.832, 0.1636, 0.642], ["Be", 0.2126, 0.9989, 0.4756], ["O", 0.2316, 0.5148, 0.1904], ["Be", 0.4319, 0.3224, 0.6422], ["Mg", 0.3447, 0.8405, 0.3758], ["O", 0.5184, 0.4616, 0.385], ["O", 0.2724, 0.8195, 0.7822], ["Mg", 0.4092, 0.3202, 0.4313], ["Mg", 0.2795, 0.3562, 0.2123], ["O", 0.7558, 0.4383, 0.2342], ["O", 0.6217, 0.3419, 0.02], ["Mg", 0.4642, 0.5965, 0.2529]]}, "run_times": ["r²SCAN and HSE06 on the channel's crystal in our DFT code (8 atoms): 8 s on 16 vCPUs (Intel Xeon).", "melt, quench and vibrations of the glass with PET-MAD, 6 runs (140 atoms): 1,816 to 5,240 s each on 4 vCPUs (AMD EPYC, Intel Xeon).", "r²SCAN relaxation of the glass in our DFT code, 6 runs (140 atoms): 173 to 536 s each on 16 vCPUs (AMD EPYC, Intel Xeon).", "levels of the glass in our DFT code, once with HSE06 and twice with dielectric-dependent PBE0, 6 runs (140 atoms): 288 to 560 s each on 16 vCPUs (AMD EPYC, Intel Xeon).", "melt and quench of the insulator on the channel with PET-MAD, 10 runs (308 atoms): 666 to 1,912 s each on 16 vCPUs (AMD EPYC, Intel Xeon).", "r²SCAN relaxation of the stack in our DFT code, 10 runs (404 atoms): 232 to 418 s each on 16 vCPUs (Intel Xeon)."]}